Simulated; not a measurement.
{"formula": "MgCuAl", "space_group": "Cmcm", "property": "optical response and colour of a metal", "method": {"name": "r²SCAN", "program": "dft", "known_error": "In our tests on 21 metals, its reflectance near 633 nm missed the measured one by 4 percentage points in the median, but by 19 to 28 in copper, TiN and AuAl₂, and in an earlier test by 38 in VN."}, "notes": ["The spectrum is that of independent particles, without local fields or spin–orbit coupling. The free electrons' damping isn't calculated, but taken as 0.1 eV. The transitions between bands are smeared by 0.1 eV, and their lifetimes, which would smooth peaks and dips, are left out.", "A reflectance is a flat surface's at normal incidence, and the colour is that of its mirror reflection in daylight. They and ε are means over polarisations. The film is free-standing and has that mean ε, and the sunlight is AM1.5G. The sphere is far smaller than the wavelength, and a value for a range is a mean over photon energy. The dip is the lowest clear local minimum from 390 to 750 nm, and its place is only rough.", "r²SCAN puts the filled d bands of Cu too high, so any transitions from them begin too low, in a true metal by some tenths of an eV.", "The lowest plasmon is taken as the first energy at which ε₁ rises through zero with an ε₂ under 2, or under 5 if that zero is sharp. The strongest peak of energy loss can lie far higher. Over 8 eV ε₁ often grazes zero, so the plasmon can be many eV wide, and another zero could have counted. Its energy hasn't been tested against measurement."], "structure": {"cell": {"a": 4.056, "b": 9.408, "c": 5.104}, "sites": [["Mg", "4c", 0, 0.288, 0.25], ["Cu", "4c", 0, 0.5737, 0.25], ["Al", "4a", 0, 0, 0]], "relaxed_in": "r²SCAN", "starting_structure": "a calculated one from the Alexandria database"}, "values": {"unscreened_plasma_energy_of_free_electrons_eV": 6.33, "least_unscreened_plasma_energy_over_polarisations_eV": 5.53, "polarisation_of_plasmon_and_onset": "along a", "lowest_plasmon_eV": 14.57, "interband_onset_eV": null, "reflectance_percent": {"450 nm": 71, "550 nm": 68, "633 nm": 67, "650 nm": 66}, "permittivity_at_633_nm": {"ε1": -11, "ε2": 29}, "dip_in_reflectance": {"wavelength_nm": 700, "reflectance_percent": 66}, "interband_ε2": {"0.5 eV": 50, "0.75 eV": 40, "1 eV": 30, "1.25 eV": 33, "1.5 eV": 33, "2 eV": 29, "3 eV": 13, "5 eV": 3.9}, "plasmonic_quality_−ε1/ε2_at_633_nm": 0.36, "colour_CIELAB": {"L*": 86, "a*": 1, "b*": -3, "C*": 3}, "sunlight_absorbed_by_an_opaque_piece_percent": 29, "daylight_through_a_10_nm_film_percent": 15, "width_of_hyperbolic_range_eV": 0.0, "absorption_of_a_small_sphere_in_water_um2_per_um3": {"400 to 700 nm": 10, "700 to 1350 nm": 4.0}, "mean_interband_ε2_from_800_to_2500_nm": 37}, "ground_state": {"method": "r²SCAN", "program": "dft", "energy_above_hull_meV_per_atom": 58, "magnetic_order": "none"}, "notes_on_the_results": {"notes": ["The free electrons' plasma energy is 6.33 eV (6.9 along a, 5.5 along b and 6.5 along c). The plasmon is given for light polarised along a, where the crystal conducts best. With the transitions between bands, the lowest plasmon lies at 14.57 eV, where that polarisation's ε₁ rises through zero and ε₂, with the free electrons' part, is 0.39.", "For light polarised along a, the ε₂ of the transitions between bands is already over 1 at 0.3 eV, the lowest energy that is looked at, so no onset is given. A clear window, in which it stays under 1 just above the plasmon, is looked for only where the plasmon lies under 5 eV.", "At 633 nm, by axis, ε is −4.9 + 27i along a, −18 + 28i along b and −8.9 + 34i along c. Depending on the polarisation, it reflects 62% along a, 72% along b and 67% along c, a contrast of 11 points by the unrounded values.", "The absorption of a small sphere of it in water has no strong, clear peak between 0.5 and 5 eV, but rises to 121 μm² per μm³ by 5 eV. The sphere's plasmon needs ε₁ near −3.5 and a small ε₂.", "The remaining notes are on the crystal's structure and ground state.", "The crystal lies 58 meV per atom above another structure of this formula, one from our own calculations in space group Cmcm too but with its atoms arranged differently."]}, "run_times": {"this_property": ["r²SCAN single point with independent-particle optics (6 atoms, 672 k-points, 336-point k-mesh for the optics, 64 bands, k·p interpolation between the k-points): 39 s on 4 vCPUs (AMD EPYC)."]}}